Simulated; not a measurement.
{"formula": "CuAlSe2", "space_group": "I-42d", "property": "the band gap in LAK, TASK, mTASK or HLE17, semilocal stand-ins for a hybrid", "method": {"name": "a meta-GGA made for gaps, starting from the crystal as relaxed in r²SCAN", "program": "VASP 6.6.1", "settings": {"functional": "LAK"}, "run_in": "LAK", "in_general": "Each meta-GGA is self-consistent on the ground state's structure and magnetic order, without spin–orbit coupling. In our tests against measured gaps, mean errors for s–p semiconductors and wide-gap insulators were: TASK +0.1 and −0.5 eV, mTASK +0.4 and +0.5, LAK −0.2 and −2.4, HLE17 −0.3 and −1.7, and r²SCAN −0.6 and −2.5. All were low for oxides with empty d shells, and TASK averaged −0.7 in oxides and fluorides. VASP gives the levels, and our own scripts find the band edges. Any check in GPAW calls Libxc through a wrapper of our own for LAK and HLE17, and makes some of its PAW files afresh."}, "values": {"band_gap_in_LAK_in_eV": 1.89, "excess_of_the_least_direct_gap_over_the_band_gap_in_LAK_in_eV": 0}, "structure": {"cell": {"a": 5.595, "c": 11.049}, "sites": [["Cu", "4a", 0, 0, 0], ["Al", "4b", 0, 0, 0.5], ["Se", "8d", 0.2526, 0.25, 0.125]], "relaxed_in": "r²SCAN", "starting_structure": "a measured one from the Crystallography Open Database"}, "notes_on_the_results": {"notes": ["Band gap in LAK, by VASP, on the structure that r²SCAN gave: 1.89 eV, direct, at Γ.", "Band gap in r²SCAN itself, by our DFT code in the ground state: 1.50 eV, direct, at Γ."]}, "run_times": {"this_calculation": ["VASP, LAK ground state and band-edge search (8 atoms, 75 k-points): 98 s on 16 vCPUs (AMD EPYC)."]}}